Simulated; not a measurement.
{"formula": "RbPuO(AsO4)", "space_group": "C2/c", "property": "orbital make-up of the electronic states", "method": {"name": "r²SCAN+U (U = 1 eV on Pu), with Löwdin's projections of the states", "program": "dft", "known_error": "We haven't tested it with a U on an f shell, and without a U another choice of orbitals often changes a share by 10 to 60% of itself, and typically moves a centre by 0.1 eV, or by 0.3 for an early metal's d and 0.7 for a metal's p."}, "notes": ["The DFT code projects the states on free atoms' orbitals, made orthogonal by Löwdin's method, and our own script averages over energy, so counts and shares are approximate.", "A shell's centre is the mean energy of the middle 80% of its filled states, over all its element's atoms, and its marks are the means around their 10% and 90% points. Its count includes its share of the bonds, so a formally empty shell has one too.", "What a shell has below the lowest energy that is counted, as in the 2s bands of N, O and F, is left out, so its count can be short.", "Energies are from the valence-band top, and states are counted down to −12 eV, or −17 for Rb 4p and As 4s. A shell may have gaps between its marks, so its centre is a mean and needn't be a level. Weight in a distant band can pull a mark far out, and the centre too.", "The U lowers the filled states of the shell that it acts on and raises the empty ones, so these figures depend on its size.", "In reality the 5f states of Pu are much changed by spin–orbit coupling and by correlation, which are left out, so their figures are only a rough guide.", "The shares of the highest filled and the lowest empty state are means over any states that are degenerate with them. Those within 0.3 eV can differ, since a flatter band nearby can outweigh that state.", "The rest of the states lies in shells that aren't named, such as most elements' outer s, or in no orbital, as between the atoms. Most metals' empty p shells aren't projected on, so their neighbours' counts and shares take in part of that weight.", "The d shell of Pu is wide enough to take in part of the neighbours' states, so its weight in the filled states can be too high.", "These states are calculated without spin–orbit coupling, which would split Rb 4p.", "The remaining notes are on the crystal's structure and ground state.", "r²SCAN+U can choose the wrong magnetic order, or give one to a crystal that really has none."], "caution": "The crystal's structure or ground state is in some doubt; see the notes after the results.", "values": {"filled_shells": {"Rb 4p": {"electrons_per_atom": 5.9, "centre_eV": -9.44, "lower_mark_eV": -9.6, "upper_mark_eV": -8.9}, "Pu 6d": {"electrons_per_atom": 1.4, "centre_eV": -3.85, "lower_mark_eV": -7.2, "upper_mark_eV": -2.3}, "Pu 5f": {"electrons_per_atom": 4.8, "centre_eV": -1.33, "lower_mark_eV": -3.2, "upper_mark_eV": -0.3}, "As 4s": {"electrons_per_atom": 0.5, "centre_eV": -9.05, "lower_mark_eV": -9.7, "upper_mark_eV": -8.7}, "As 4p": {"electrons_per_atom": 1.2, "centre_eV": -5.53, "lower_mark_eV": -6.0, "upper_mark_eV": -4.1}, "O 2p": {"electrons_per_atom": 4.9, "centre_eV": -3.07, "lower_mark_eV": -6.0, "upper_mark_eV": -1.6}}, "shares_within_0.3_eV_of_the_valence_band_top_percent": {"Pu 5f": 76, "O 2p": 20, "Pu 6d": 1, "the rest": 3}, "shares_within_0.3_eV_of_the_conduction_band_bottom_percent": {"Pu 5f": 91, "O 2p": 4, "Pu 6d": 1, "the rest": 4}, "shares_of_the_highest_filled_state_percent": {"Pu 5f": 82, "O 2p": 16, "the rest": 2}, "shares_of_the_lowest_empty_state_percent": {"Pu 5f": 95, "O 2p": 1, "the rest": 3}, "other_spins_edge_below_the_valence_band_top_eV": 1.2, "other_spins_edge_above_the_conduction_band_bottom_eV": 1.48, "top_and_bottom_have_opposite_spins": false}, "structure": {"cell": {"a": 7.514, "b": 10.011, "c": 7.964, "beta": 115.61}, "sites": [["Rb", "4e", 0, 0.3354, 0.25], ["Pu", "4a", 0, 0, 0], ["As", "4e", 0, 0.6888, 0.25], ["O", "4e", 0, 0.0623, 0.25], ["O", "8f", 0.084, 0.2135, 0.625], ["O", "8f", 0.1821, 0.4125, 0.8953]], "relaxed_in": "r²SCAN+U (U = 1 eV on Pu)", "starting_structure": "a calculated one from the Alexandria database"}, "ground_state": {"method": "r²SCAN+U", "program": "dft", "energy_above_hull_meV_per_atom": 31, "magnetic_order": "ferromagnetic", "kind_of_order_is_decided_in_this_method": false}, "notes_on_the_results": {"notes": ["The highest energy at which Rb 4p holds most of the states is −9.32 eV, with no empty range between that and the next filled states.", "The remaining notes are on the crystal's structure and ground state.", "The ground state's moments on plutonium are the spins alone, without the orbital moments that spin–orbit coupling brings. The real moments on plutonium, and their order, may be quite different, or they may vanish.", "The magnetic order is undecided, since the lowest states are too close to rank with confidence.", "The electrons with a U may settle in several states, and this is the lowest that a search found in this cell."]}, "run_times": {"this_property": ["r²SCAN+U single point with density of states (16 atoms, 100 k-points, 800-point k-mesh for the density of states, spin-polarised): 3.0 min on 16 vCPUs (Intel Xeon)."]}}